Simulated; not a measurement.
{"formula": "V3Ru2Pt3", "space_group": "Immm", "property": "magnetic moments under pressure", "method": {"name": "r²SCAN, from cells of slightly less and more volume with the shape and atoms relaxed, at 0 K", "program": "dft", "known_error": "In our tests of r²SCAN on three strongly magnetic metals, the net moment's fall with pressure was within 12% of the measured one in two of them, but three times too small in YFe₂, and in 29 crystals whose d ln m/d ln V was 1 or more, another meta-GGA found no magnetic order in half, and typically differed by a factor of two in the rest."}, "notes": ["The values leave out spin–orbit coupling.", "The remaining notes are on the crystal's structure and ground state.", "r²SCAN can give a metal moments that are too large, or that the real one lacks, and can choose the wrong order.", "r²SCAN's large moments on V made several metals' volumes over 5% too large in our tests."], "caution": "The crystal's structure or ground state is in some doubt; see the notes after the results.", "values": {"log_moment_slope_with_log_volume": 3.89, "hydrostatic_bulk_modulus_GPa": 232}, "structure": {"cell": {"a": 3.788, "b": 3.909, "c": 15.322}, "sites": [["V", "2a", 0, 0, 0], ["V", "4j", 0.5, 0, 0.3616], ["Ru", "4i", 0, 0, 0.2537], ["Pt", "2c", 0.5, 0.5, 0], ["Pt", "4j", 0.5, 0, 0.1224]], "relaxed_in": "r²SCAN", "starting_structure": "a calculated one from the Alexandria database"}, "ground_state": {"method": "r²SCAN", "program": "dft", "energy_above_hull_meV_per_atom": 62, "magnetic_order": "antiferromagnetic"}, "notes_on_the_results": {"notes": ["With 2% less and more volume (steps of 0.02 in ln V), and the shape and atoms relaxed, in the same magnetic order, the pressure changes by +4.89 and −4.39 GPa, which is a bulk modulus of 232 GPa. Each 1% of volume changes a by 0.26%, b by 0.38% and c by 0.35%.", "The integral of the spin density's size, which is 0.43 μB per atom, changes by −8.39% when squeezed and by +7.17% when stretched, so d ln m/d ln V is 3.89.", "The remaining notes are on the crystal's structure and ground state.", "In its magnetic order, a distortion shifts atoms by up to 0.01 Å, which is averaged out in the structure that is given."]}, "run_times": {"this_property": ["r²SCAN relaxation in a fixed cell, 7 runs (16 atoms, 400 k-points, spin-polarised): from 51 s (1 step) to 3.4 min (4 steps) on 16 vCPUs, summing to 14 min."]}}